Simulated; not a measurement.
{"formula": "Ba6RhPtAu2", "space_group": "R3", "property": "Bader charges", "method": {"name": "r²SCAN, with Bader's analysis of the density", "program": "our DFT code", "known_error": "In our tests on over 100 crystals, our DFT code's and VASP's mean charges of an element differed by 0.01 e in the median, and by about 0.3 e at most, in perchlorates, where our DFT code's match a calculation with all the electrons."}, "notes": ["A Bader charge is not an oxidation state: in a salt it's usually smaller, and in an alloy it also counts how the atoms share the space.", "Our own script averages the atoms' charges, and gives any maximum of the density on a bond between two like atoms of a non-metal or metalloid to those atoms.", "Electrons between the atoms, as in an electride, count as an atom's unless the density has a maximum there.", "The values leave out spin–orbit coupling."], "values": {"mean_charges_e": {"Ba": 1.06, "Rh": -1.81, "Pt": -1.73, "Au": -1.41}, "mean_basin_volumes_Å3": {"Ba": 36.7, "Rh": 44.6, "Pt": 45.4, "Au": 48.2}}, "structure": {"cell": {"a": 7.957, "c": 22.248}, "sites": [["Ba", "9b", 0.0002, 0.3646, 0], ["Ba", "9b", 0.0091, 0.6403, 0.4981], ["Rh", "3a", 0, 0, 0.7443], ["Pt", "3a", 0, 0, 0.2453], ["Au", "3a", 0, 0, 0.4287], ["Au", "3a", 0, 0, 0.9289]], "relaxed_in": "r²SCAN", "starting_structure": "a calculated one from the Alexandria database"}, "ground_state": {"method": "r²SCAN", "program": "our DFT code", "energy_above_hull_meV_per_atom": 46, "magnetic_order": "none"}, "run_times": {"this_property": ["Our DFT code, r²SCAN single point with Bader charges (10 atoms, 245 k-points): 20 s on 16 vCPUs (AMD EPYC)."]}}